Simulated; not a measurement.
{"formula": "SbSBr", "space_group": "Pnma", "property": "the gap and the moments in a hybrid functional", "method": {"name": "a hybrid functional, starting from the crystal as relaxed in r²SCAN+rVV10", "program": "dft", "settings": {"hybrid": "r2SCANh"}, "run_in": "r²SCANh", "as_run": ["The DFT code calculated the crystal as relaxed in r²SCAN+rVV10, with no atom moved, in r²SCANh, which has 10% exact exchange at every range, with the rest of exchange and correlation from r²SCAN."], "in_general": "Bands and any moments are made self-consistent in the hybrid from the ground state's magnetic order, with atoms held and without spin–orbit coupling. The less a crystal screens, the more exact exchange it needs. In our tests against 125 nonmagnetic solids' measured gaps, HSE06 was mostly nearer where PBE0 gave under 5 eV, which averaged 0.5 too wide. PBE0 was nearer above. Beyond 6.5 eV both fell short. The DFT code gives the levels and the moments, and our own scripts find the band edges among them."}, "notes": ["The DFT code calculated the crystal as relaxed in r²SCAN+rVV10, with no atom moved, in r²SCANh, which has 10% exact exchange at every range, with the rest of exchange and correlation from r²SCAN."], "structure": {"cell": {"a": 8.332, "b": 3.948, "c": 9.774}, "sites": [["Sb", "4c", 0.1199, 0.25, 0.1331], ["S", "4c", 0.339, 0.25, 0.4531], ["Br", "4c", 0.0129, 0.25, 0.6762]], "relaxed_in": "r²SCAN+rVV10", "starting_structure": "a measured one from the Crystallography Open Database"}, "values": {"band_gap_by_r²SCANh_in_eV": 2.48}, "notes_on_the_results": {"notes": ["Band gap (r²SCANh): 2.48 eV, indirect, from a point near k = (0, 0.22, 0) to a point near k = (0.25, 0, 0.33). The least direct gap is 2.64 eV, at a point near k = (0.21, 0, 0.37). r²SCAN+rVV10's own gap is 1.96 eV, and its least direct gap is 2.11 eV. Here k is in the reciprocal axes of the conventional cell."]}, "run_times": {"this_calculation": ["r²SCANh single point with band energies (12 atoms, 32 k-points, bands at 4 k-points): 24 s on 16 vCPUs (Intel Xeon)."]}}